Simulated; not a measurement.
{"formula": "MnNi2Pt6", "space_group": "C2/m", "property": "plasma frequency and Fermi velocity", "method": {"name": "r²SCAN", "program": "The DFT code and BoltzTraP2 26.3.1", "known_error": "In our tests on 28 metals, its plasma frequencies missed the measured ones by 13% in the median and were mostly too high, most of all in the magnets Fe and FeSn, at 1.7 and 2.6 times the measured."}, "notes": ["BoltzTraP2 interpolated the bands from 13952 irreducible k-points. The sums over the Fermi surface are at 300 K, without spin–orbit coupling. The plasma frequency is Drude's, unscreened. All electrons are taken to have one mean free path λ, which isn't calculated. Correlations that make electrons heavier are left out.", "These are the figures of the magnetic order that is given, and can change much with that order.", "The remaining notes are on the crystal's structure and ground state.", "r²SCAN can give a metal moments that are too large, or that the real one lacks, and can choose the wrong order."], "values": {"plasma_frequency_eV": 2.44, "rms_fermi_velocity_1e5_m_per_s": 2.26, "resistivity_times_mean_free_path_1e-16_ohm_m2": 21.1, "lowest_plasma_frequency_eV": 2.13, "highest_plasma_frequency_eV": 2.67, "resistivity_times_mean_free_path_along_best_axis_1e-16_ohm_m2": 18.3, "resistivity_times_mean_free_path_along_worst_axis_1e-16_ohm_m2": 27.4}, "structure": {"cell": {"a": 8.508, "b": 3.874, "c": 8.132, "beta": 106.52}, "sites": [["Mn", "2a", 0, 0, 0], ["Ni", "4i", 0.3324, 0, 0.7765], ["Pt", "4i", -0.0012, 0, 0.6782], ["Pt", "4i", 0.3337, 0, 0.4465], ["Pt", "4i", 0.3344, 0, 0.1048]], "relaxed_in": "r²SCAN", "starting_structure": "a calculated one from the Alexandria database"}, "ground_state": {"method": "r²SCAN", "program": "dft", "energy_above_hull_meV_per_atom": 45, "magnetic_order": "antiferromagnetic"}, "notes_on_the_results": {"notes": ["The plasma frequency is 2.67 eV at 20° from a, 2.49 along b and 2.13 at 20° from the normal to the ab plane, with a root mean square of 2.44. On their own k-mesh, these sums have 0.64 states per eV and atom at the Fermi level.", "The resistivity times λ is 18.3 × 10⁻¹⁶ Ω m² at 15° from [10−1], 19.6 along b and 27.4 at 18° from [101], with a harmonic mean of 21.1."]}, "run_times": {"this_property": ["r²SCAN single point with band energies, 85 runs (18 atoms, 405 k-points, spin-polarised): from 59 s (bands at 160 k-points) to 2.0 min (bands at 304 k-points) on 16 vCPUs (AMD EPYC), summing to 2.3 h.", "BoltzTraP2, band interpolation and Boltzmann transport, 4 runs (18 atoms, 26 bands): from 7 s (82 irreducible k-points) to 21 s (1,828 irreducible k-points) on 4 vCPUs (AMD EPYC), summing to 43 s.", "BoltzTraP2, band interpolation and Boltzmann transport, 2 runs (18 atoms, 26 bands): 90 s (5,201 irreducible k-points) and 8.9 min (13,952 irreducible k-points) on 32 vCPUs.", "Together these used 42 vCPU-hours."]}}